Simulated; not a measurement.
{"formula": "BaZnF4", "space_group": "Cmc2_1", "property": "relaxed structure and ground state", "method": {"name": "r²SCAN0", "program": "dft", "in_general": "The crystal is relaxed with density functional theory in a plane-wave PAW code, using r²SCAN0, a hybrid of r²SCAN with a quarter of exact exchange, with spin. DFT starts from a learned potential's guess (PET-MAD or PET-OMat) where that lies near the starting structure, and from the starting structure too where the guess goes far. A few collinear magnetic orders are tried wherever a moment survives, and the relaxation keeps the starting symmetry unless such an order lowers it. All this is at 0 K, for perfectly ordered crystals, without zero-point energy, spin–orbit coupling, a Hubbard U or long-range dispersion forces. Here r²SCAN relaxes each crystal first and searches its magnetic orders. r²SCAN0 then relaxes it again on a coarser k-mesh, and its energy is corrected to the usual mesh by the change that r²SCAN shows between the two. In HSE06, where we tested it, that leaves an error of about 2 meV per atom in an insulator, and up to 20 in a metal. Where both functionals give a crystal no moments and a gap of over 0.15 eV, and r²SCAN shows that the coarser mesh displaces its structure, that is corrected in the same way."}, "values": {"volume_Å3_per_atom": 14.65, "density_g_per_cm3": 5.26, "formation_energy_eV_per_atom": -3.525, "band_gap_eV": 8.42, "least_direct_gap_eV": 8.42, "magnetic_order": "none"}, "structure": {"cell": {"a": 4.184, "b": 14.467, "c": 5.81}, "sites": [["Ba", "4a", 0, 0.1472, 0], ["Zn", "4a", 0, 0.4128, 0.0387], ["F", "4a", 0, 0.0778, 0.5504], ["F", "4a", 0, 0.3017, 0.2389], ["F", "4a", 0, 0.3321, 0.7689], ["F", "4a", 0, 0.4716, 0.3621]], "relaxed_in": "r²SCAN0", "starting_structure": "a measured one from the Crystallography Open Database", "before_relaxation": {"space_group": "Cmc2_1", "cell": {"a": 4.204, "b": 14.573, "c": 5.848}, "sites": [["Ba", "4a", 0, 0.1474, 0], ["Zn", "4a", 0, 0.413, 0.037], ["F", "4a", 0, 0.0807, 0.5455], ["F", "4a", 0, 0.3022, 0.2374], ["F", "4a", 0, 0.3336, 0.7662], ["F", "4a", 0, 0.4712, 0.3626]]}}, "measured": ["Measured at 290 K: a = 4.204 Å, b = 14.573 Å and c = 5.848 Å (Posse et al., Acta Crystallographica B, 2009; COD 2104455). The relaxed volume is 1.8% smaller. In the measured cell, the relaxed fractional coordinates put every atom within 0.05 Å of its measured place."], "notes_on_the_results": {"notes": ["Relaxed BaZnF₄: space group Cmc2_1, 12 atoms in the primitive cell, 14.65 Å³ per atom, 5.26 g/cm³", "Neighbours: Ba has 11 F at 2.63 to 3.35 Å [2 more F at 3.91 Å]. Zn has 6 F at 1.95 to 2.10 Å [ZnF₆ octahedron, angles 78 to 97°]. F1 has 2 Zn at 2.10 Å (172° apart) and 3 Ba (1 at 2.80, 1 at 3.27 and 1 at 3.35 Å). F2 has 1 Zn at 1.98 Å and 3 Ba (1 at 2.63 and 2 at 2.69 Å). F3 has 1 Zn at 1.95 Å and 3 Ba (2 at 2.63 and 1 at 2.99 Å). F4 has 2 Zn at 1.96 and 2.06 Å (146° apart) and 2 Ba at 2.82 Å. The shortest Ba–Zn distance is 3.51 Å and Zn–Zn 3.85 Å.", "Formation energy: −3.525 eV per atom, from bcc Ba (space group Im-3m), hcp Zn (space group P6_3/mmc) and F₂ molecules.", "Magnetism: no moments.", "r²SCAN had relaxed the crystal to 14.82 Å³ per atom.", "Band gap (r²SCAN0): 8.42 eV, direct, at Γ. The valence bands are as high at a point near k = (0.5, 0.5, 0.17), to within 0.01 eV. On this structure r²SCAN's gap is 5.48 eV, and direct. Here k is in the reciprocal axes of the conventional cell."]}, "run_times": {"this_calculation": ["r²SCAN single point, 4 runs (12 atoms): from 9 s (36 k-points) to 19 s (48 k-points, spin-polarised) on 4 vCPUs, summing to 52 s.", "r²SCAN relaxation (12 atoms, 48 k-points, 7 steps): 30 s on 4 vCPUs (AMD EPYC).", "r²SCAN0 relaxation (12 atoms, 36 k-points, 7 steps): 2.1 min on 16 vCPUs (AMD EPYC).", "r²SCAN single point with band energies, 2 runs (12 atoms, 48 k-points): 10 s (bands at 33 k-points) and 16 s (bands at 82 k-points) on 4 vCPUs (AMD EPYC).", "r²SCAN0 single point with band energies (12 atoms, 36 k-points, bands at 3 k-points): 25 s on 16 vCPUs (AMD EPYC).", "Together these used 47 vCPU-minutes."]}}